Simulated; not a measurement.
{"formula": "TiMnFe2", "space_group": "P4/mmm", "property": "optical response and colour of a metal", "method": {"name": "r²SCAN", "program": "dft", "known_error": "In our tests on 21 metals, its reflectance near 633 nm missed the measured one by 4 percentage points in the median, but by 19 to 28 in copper, TiN and AuAl₂, and in an earlier test by 38 in VN."}, "notes": ["The spectrum is that of independent particles, without local fields or spin–orbit coupling. The free electrons' damping isn't calculated, but taken as 0.1 eV. The transitions between bands are smeared by 0.1 eV, and their lifetimes, which would smooth peaks and dips, are left out.", "A reflectance is a flat surface's at normal incidence, and the colour is that of its mirror reflection in daylight. They and ε are means over polarisations. The film is free-standing and has that mean ε, and the sunlight is AM1.5G. The sphere is far smaller than the wavelength, and a value for a range is a mean over photon energy.", "These are the figures of the magnetic order that is given, and can change much with that order. The plasma energy and colour can be far off if the moments are false.", "The lowest plasmon is taken as the first energy at which ε₁ rises through zero with an ε₂ under 2, or under 5 if that zero is sharp. The strongest peak of energy loss can lie far higher. Over 8 eV ε₁ often grazes zero, so the plasmon can be many eV wide, and another zero could have counted. Its energy hasn't been tested against measurement.", "The remaining notes are on the crystal's structure and ground state.", "r²SCAN puts the magnetic metals Cr, Fe and Co too low in energy beside many of their compounds, so one that has been made can seem unstable, most of all where that element is among its competing phases.", "r²SCAN can give a metal moments that are too large, or that the real one lacks, and can choose the wrong order."], "values": {"unscreened_plasma_energy_of_free_electrons_eV": 4.05, "least_unscreened_plasma_energy_over_polarisations_eV": 3.81, "polarisation_of_plasmon_and_onset": "none, as they are those of the mean ε", "lowest_plasmon_eV": 15.08, "interband_onset_eV": null, "reflectance_percent": {"450 nm": 55, "550 nm": 53, "633 nm": 54, "650 nm": 54}, "permittivity_at_633_nm": {"ε1": 4.0, "ε2": 25}, "interband_ε2": {"0.5 eV": 42, "0.75 eV": 32, "1 eV": 34, "1.25 eV": 29, "1.5 eV": 27, "2 eV": 24, "3 eV": 18, "5 eV": 8.5}, "colour_CIELAB": {"L*": 78, "a*": 1, "b*": -1, "C*": 1}, "sunlight_absorbed_by_an_opaque_piece_percent": 42, "daylight_through_a_10_nm_film_percent": 19, "width_of_hyperbolic_range_eV": 0.0, "absorption_of_a_small_sphere_in_water_um2_per_um3": {"400 to 700 nm": 12, "700 to 1350 nm": 4.4}, "mean_interband_ε2_from_800_to_2500_nm": 31}, "structure": {"cell": {"a": 3.98, "c": 3.33}, "sites": [["Ti", "1a", 0, 0, 0], ["Mn", "1c", 0.5, 0.5, 0], ["Fe", "2e", 0, 0.5, 0.5]], "relaxed_in": "r²SCAN", "starting_structure": "a calculated one from the Alexandria database"}, "ground_state": {"method": "r²SCAN", "program": "dft", "energy_above_hull_meV_per_atom": 124, "magnetic_order": "ferrimagnetic"}, "notes_on_the_results": {"notes": ["The free electrons' plasma energy is 4.05 eV (4.2 across c and 3.8 along c). The mean ε₁ first rises through zero at 0.80 eV, but with an ε₂ of 35 that is too damped to count as a plasmon. The lowest zero that is sharp, or has little loss, is the plasmon at 15.08 eV.", "The mean ε₂ of the transitions between bands is already over 1 at 0.3 eV, the lowest energy that is looked at, so no onset is given. A clear window, in which it stays under 1 just above the plasmon, is looked for only where the plasmon lies under 5 eV.", "At 633 nm, depending on the polarisation, it reflects 51% across c and 60% along c, a contrast of 9 points.", "The absorption of a small sphere of it in water has no strong, clear peak between 0.5 and 5 eV, but rises to 54 μm² per μm³ by 5 eV. The sphere's plasmon needs ε₁ near −3.5 and a small ε₂.", "From 0.98 eV to 1.75 eV, ε₁ is negative for one polarisation and positive for another, and that is the widest of several such stretches. But to count as hyperbolic it has to be larger in size than ε₂ in both, and no such range is 0.05 eV wide. Within that stretch it comes nearest at 1.28 eV, where ε is −6.7 + 32i across c and 26 + 22i along c."]}, "run_times": {"this_property": ["r²SCAN single point with independent-particle optics (4 atoms, 3,920 k-points, 1,960-point k-mesh for the optics, 71 bands, k·p interpolation between the k-points, spin-polarised): 3.7 min on 4 vCPUs (Intel Xeon)."]}}